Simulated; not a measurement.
{"formula": "NpCuPO", "space_group": "P4/nmm", "property": "relaxed structure and formation energy", "method": {"name": "r²SCAN", "program": "dft", "known_error": "On compounds of Pa to Cm in our tests, with or without rVV10, it missed over 50 measured formation enthalpies by 0.07 to 0.08 eV per atom and 147 volumes by 2.2% on average."}, "notes": ["A learned potential took the relaxation's first steps, and DFT finished it. No distortion of lower symmetry was looked for, except any that an order of spins or orbitals brings, so the crystal may be unstable against one.", "The hull is built from a list of measured and predicted phases of these elements, in the same method. Most of those were relaxed by a learned potential and then loosely by DFT, which in a few left the potential's cell as it was.", "In our tests the cohesive energies of 22 transition metals missed by 0.4 eV per atom on average, and a compound carries its elements' errors in proportion.", "In our tests the cohesive energies of Th to Cm missed by up to 1 eV per atom.", "Our list of phases has no other structure of this formula, so none was compared.", "A partly filled 5f shell has several states in r²SCAN, and a calculation can end in one that is up to 0.1 eV per atom above the lowest, with another gap and another ranking of the magnetic orders. In our tests, r²SCAN's volumes for metals with moments on uranium, plutonium or americium ran from 6% too small to 15% too large.", "The moments on neptunium are the spins alone, without the orbital moment, which opposes the spin and is usually as large or larger. The real moments on neptunium, and their order, may be quite different, and in many such metals they vanish.", "Neptunium has no stable isotope, so this crystal is radioactive.", "r²SCAN can give a metal moments that are too large, or that the real one lacks, and can choose the wrong order."], "caution": "Some of these results are doubtful; see the notes after them.", "structure": {"origin_choice": 2, "cell": {"a": 3.797, "c": 8.231}, "sites": [["Np", "2c", 0.25, 0.25, 0.3397], ["Cu", "2a", 0.75, 0.25, 0], ["P", "2c", 0.25, 0.25, 0.8283], ["O", "2b", 0.75, 0.25, 0.5]], "relaxed_in": "r²SCAN", "before_relaxation": {"source": "a measured one from the Crystallography Open Database", "space_group": "P4/nmm", "origin_choice": 2, "cell": {"a": 3.773, "c": 8.189}, "sites": [["Np", "2c", 0.25, 0.25, 0.3364], ["Cu", "2a", 0.75, 0.25, 0], ["P", "2c", 0.25, 0.25, 0.8216], ["O", "2b", 0.75, 0.25, 0.5]]}}, "values": {"formation_energy_eV_per_atom": -1.903, "energy_above_hull_meV_per_atom": 0, "cohesive_energy_eV_per_atom": 5.52, "band_gap_eV": 0.0, "states_at_fermi_level_per_eV_per_atom": 0.07, "unenhanced_sommerfeld_coefficient_mJ_per_K2_per_mol_of_atoms": 0.16, "density_g_per_cm3": 9.73, "volume_Å3_per_atom": 14.83, "magnetic_order": "antiferromagnetic", "kind_of_order_is_decided_in_this_method": true, "net_moment_μB_per_formula_unit": 0.0, "formation_energy_with_spin_orbit_eV_per_atom": -1.889, "band_gap_with_spin_orbit_eV": 0.0, "states_at_fermi_level_with_spin_orbit_per_eV_per_atom": null, "dimensions_of_bonding": 3, "is_polar": false, "nearest_neighbours_Å": {"Np–O": 2.31, "Cu–P": 2.37}, "neighbours": {"Np": "4 O at 2.31 Å and 4 P at 3.02 Å", "Cu": "4 P at 2.37 Å and 4 Cu at 2.68 Å [CuP₄ tetrahedron]", "P": "4 Cu at 2.37 Å and 4 Np at 3.02 Å", "O": "4 Np at 2.31 Å"}, "shortest_distances_of_other_pairs_Å": {"Np–Cu": 3.38, "Np–Np": 3.76}, "lowest_mixture_of_other_formulas": [{"formula": "NpCu2P2", "space_group": "P-3m1", "share_of_atoms": 0.625, "formation_energy_eV_per_atom": -0.783, "structure_is_by_analogy": true}, {"formula": "NpO2", "space_group": "Fm-3m", "share_of_atoms": 0.375, "formation_energy_eV_per_atom": -3.689, "structure_is_from": "the Materials Project"}], "energy_above_that_mixture_meV_per_atom": -31}, "measured": ["Measured at 100 K: a = 3.773 Å and c = 8.189 Å (Wells et al., Inorganic Chemistry, 2010; COD 4324224). The relaxed volume is 1.8% larger. In the measured cell, the relaxed fractional coordinates put every atom within 0.06 Å of its measured place.", "Measured: volume 14.57 Å³/atom (100 K, diffraction)."], "notes_on_the_results": {"notes": ["The values with spin–orbit coupling rest on a further run, with no atom moved and the spins started along c. All the others leave it out. With Pa to Cm we haven't tested the coupling's effect on the formation energy against measurement, and it can differ much between functionals and between programs. The states vary steeply with energy near the Fermi level, so their average can be far from the density at that level itself.", "The states at the Fermi level are averaged over about 0.1 eV. Its bands overlap so little that this average may be what gives it most of them, so they and the Sommerfeld coefficient are only rough.", "Through its 4 P and 4 O, Np shares faces with 4 Np, edges with 4 Np and 4 Cu, and corners with 4 Np and 8 Cu. Through its 4 P, Cu shares edges with 4 Np and 4 Cu, and corners with 8 Np and 4 Cu (Cu–P–Cu 107°).", "The formation energy is relative to α-Np, fcc Cu, black P (measured enthalpies usually start from red P or else from white P, which lies higher) and O₂ molecules.", "The relaxed crystal is itself among the listed phases, one from the Materials Project, and the Materials Project or the COD lists a sample in its space group.", "A distortion to a lower symmetry strains the crystal by up to 0.4% and shifts atoms by up to 0.02 Å, which is averaged out in the structure that is given.", "Any gap is under 0.05 eV, as the valence and conduction bands touch or nearly do. DFT can miss strong correlation in the 5f bands of neptunium, so the real states at the Fermi level may be quite different.", "With spin–orbit coupling it has no gap, as the valence and conduction bands touch. Without it there is none, as they touch.", "Its bands, in r²SCAN, touch or overlap only slightly, and that functional can close a real gap."]}, "run_times": {"relaxation_and_ground_state": ["r²SCAN single point, 11 runs: from 25 s (8 atoms, 72 k-points, spin-polarised) to 18 min (16 atoms, 396 k-points, spin-polarised) on 4 vCPUs, summing to 44 min.", "r²SCAN single point, 8 runs (spin-polarised): from 24 s (16 atoms, 192 k-points, light settings) to 2.5 min (16 atoms, 396 k-points) on 16 vCPUs, summing to 9.9 min.", "r²SCAN relaxation, 4 runs (spin-polarised): from 56 s (8 atoms, 384 k-points, 7 steps) to 9.7 min (16 atoms, 168 k-points, 11 steps) on 16 vCPUs (AMD EPYC), summing to 20 min.", "r²SCAN relaxation (16 atoms, 168 k-points, spin-polarised, 6 steps): 8.7 min on 4 vCPUs (Intel Xeon).", "r²SCAN single point with band energies, 4 runs (8 atoms, 726 k-points, spin-polarised): from 69 s (bands at 31 k-points) to 98 s (bands at 511 k-points) on 16 vCPUs (AMD EPYC), summing to 5.8 min.", "r²SCAN single point with density of states (8 atoms, 144 k-points, 1,152-point k-mesh for the density of states, spin-polarised): 40 s on 16 vCPUs (AMD EPYC).", "r²SCAN+SOC single point with density of states (8 atoms, 144 k-points, 1,152-point k-mesh for the density of states): 3.6 min on 16 vCPUs (AMD EPYC).", "r²SCAN+SOC single point with band energies (8 atoms, 144 k-points, bands at 14 k-points): 2.1 min on 16 vCPUs (AMD EPYC).", "Together these used 15 vCPU-hours."]}}